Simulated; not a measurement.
{"formula": "NbMnRuSi", "space_group": "F-43m", "property": "Mössbauer parameters", "of": {"nucleus": "99Ru"}, "method": {"name": "r²SCAN", "program": "dft", "known_error": "In our tests its isomer shifts missed 11 measured ones by 0.06 mm/s on average, of a range of 1.9."}, "notes": ["The parameters are for atoms at rest. Velocities are for the γ ray of 89.4 keV.", "The isomer shift is against Ru metal, from the density at the nucleus by a straight line that is fitted to the measured shifts of 11 sites. Four of those are complex ions, which we calculated in salts of our own choice."], "values": {"sites": {"Ru": {"isomer_shift_mm_per_s": -0.24, "quadrupole_coupling_mm_per_s": 0}}}, "structure": {"cell": {"a": 5.969}, "sites": [["Nb", "4a", 0, 0, 0], ["Mn", "4c", 0.25, 0.25, 0.25], ["Ru", "4d", 0.75, 0.75, 0.75], ["Si", "4b", 0.5, 0.5, 0.5]], "relaxed_in": "r²SCAN", "starting_structure": "a calculated one from the Open Quantum Materials Database"}, "ground_state": {"method": "r²SCAN", "program": "dft", "energy_above_hull_meV_per_atom": 129, "magnetic_order": "none"}, "notes_on_the_results": {"notes": ["By Löwdin's projections, Ru's d orbitals hold 7.45 electrons. These counts move charge from anions to cations, so they compare only between sites with like neighbours, and to about 0.03 electron."]}, "run_times": {"this_property": ["r²SCAN single point with electric field gradients, 2 runs (4 atoms): 10 s (19×19×19 k-mesh) and 22 s (27×27×27 k-mesh) on 4 vCPUs (AMD EPYC).", "r²SCAN single point (4 atoms, 16×16×16 k-mesh): 10 s on 4 vCPUs (AMD EPYC).", "Together these used 2.8 vCPU-minutes."]}}